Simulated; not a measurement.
{"formula": "TiCo3", "space_group": "Pm-3m", "property": "surface energy and work function", "of": {"face": "(1 0 0)", "terminations": ["2 Co, with TiCo at 1.79 Å beneath it as cut", "TiCo, with 2 Co at 1.79 Å beneath it as cut"]}, "method": {"name": "r²SCAN on a slab", "program": "dft", "known_error": "In our r²SCAN tests on four faces of Fe and Ni, work functions were 0.25 to 1.0 eV too low, and Fe's mean surface energy matched measurement; other magnets' are untested."}, "notes": ["The slab was started in the crystal's magnetic order, and no other was tried at the face.", "The surface stress is rough: in our test on one face of a metal, it went from 0.8 to 1.9 N/m with the mesh and the thickness.", "The moments are sizes, for each element's outermost atoms, however deep those lie. Each is within a sphere whose radius is about 0.4 of its atom's shortest bond, so a change in that bond at the face changes the value by that alone.", "The cut breaks 31.1 Co–Co (2.54 Å) and 31.1 Ti–Co (2.54 Å) bonds per nm², for the two new faces together.", "The slab's two sides differ, so its energy and stress are their means, and any pair of numbers is in the order of the terminations.", "The slab is bare and stoichiometric. A learned potential (PET-OMat) chose its cut and starting positions, from which r²SCAN relaxed it, with its middle held. A reconstruction may have been missed, and no other thickness was tried.", "The remaining notes are on the crystal's structure and ground state.", "r²SCAN puts the magnetic metals Cr, Fe and Co too low in energy beside many of their compounds, so one that has been made can seem unstable, most of all where that element is among its competing phases.", "r²SCAN can give a metal moments that are too large, or that the real one lacks, and can choose the wrong order."], "caution": "The crystal's structure or ground state is in some doubt; see the notes after the results.", "values": {"mean_surface_energy_J_per_m2": 2.45, "work_function_eV": [4.09, 4.23], "mean_tensile_surface_stress_averaged_over_directions_N_per_m": 2.2, "outer_atoms_move_out_from_slab_middle_A": [{"Co": 0.0}, {"Ti": 0.11, "Co": -0.19}], "moment_within_spheres_of_topmost_atoms_μB": [{"Co": 1.79, "Ti": 0.65}, {"Co": 1.52, "Ti": 0.9}], "their_moment_within_spheres_in_the_crystal_μB": [{"Co": 1.33, "Ti": 0.64}, {"Co": 1.33, "Ti": 0.64}]}, "structure": {"cell": {"a": 3.587}, "sites": [["Ti", "1a", 0, 0, 0], ["Co", "3c", 0, 0.5, 0.5]], "relaxed_in": "r²SCAN", "starting_structure": "a measured one from the Crystallography Open Database", "slab": {"atoms": 12, "thickness_A": 10.8, "surface_cell": {"a": 3.59, "b": 3.59, "gamma": 90.0}}}, "ground_state": {"method": "r²SCAN", "program": "dft", "energy_above_hull_meV_per_atom": 44, "magnetic_order": "ferrimagnetic"}, "notes_on_the_results": {"notes": ["The remaining notes are on the crystal's structure and ground state.", "Learned potentials relaxed some other structures of this formula and put them higher, and DFT didn't calculate them, so one may still be lower."]}, "run_times": {"this_property": ["The learned potential PET-OMat, first guess at the structure, which DFT may not use (4 atoms): 16 s on 4 vCPUs (Intel Xeon).", "The learned potential PET-OMat, screening and relaxations of candidate slabs, 3 runs (at most 96 atoms): from 22 s (1 face) to 78 s (8 faces) on 16 vCPUs (Intel Xeon), summing to 2.1 min.", "r²SCAN relaxation in a fixed cell, 4 runs (spin-polarised, cell with vacuum): from 77 s (12 atoms, 121 k-points, 4 steps) to 22 min (40 atoms, 48 k-points, 6 steps) on 16 vCPUs (AMD EPYC), summing to 32 min.", "r²SCAN single point, 5 runs (spin-polarised): from 49 s (20 atoms, 121 k-points, cell with vacuum) to 12 min (40 atoms, 88 k-points, cell with vacuum) on 16 vCPUs (AMD EPYC), summing to 22 min.", "r²SCAN single point, 3 runs (4 atoms, spin-polarised): from 68 s (4,864 k-points) to 2.7 min (3,872 k-points) on 4 vCPUs (AMD EPYC), summing to 6.1 min.", "Together these used 15 vCPU-hours.", "These runs were for 4 cuts of its faces together."]}}